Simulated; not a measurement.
{"formula": "Sb2Te2Se", "space_group": "R-3m", "property": "point defect", "of": {"defect": "N on Se's site"}, "method": {"name": "HSE06 supercell at one k-point, with the atoms held where r²SCAN+rVV10 left them after a search in PBEsol, and corrected for its size", "program": "VASP 6.6.1, with our DFT code for the band gap and the permittivities, and pydefect 0.10.1 for the correction", "known_error": "Only two deep acceptors' levels were checked, which were 0.06 and 0.13 eV deeper than measured."}, "notes": ["Charges from +1 to −1 were calculated, in a supercell of 50 atoms whose images lie 11.1 Å apart. There, at one mean-value k-point, away from Γ, VASP relaxed eight defect structures with PBEsol, and then, with r²SCAN+rVV10, the best at each charge that the defect held. A relaxation stops, often at its first step in the second functional, once it is predicted to gain under 4 meV more in the first or 8 meV in the second, and that gain is counted. One that runs out of steps may have up to 50 meV left. The size correction (after Kumagai and Oba) uses a static permittivity of 20 to 151 by axis, from our DFT code's perturbation theory with r²SCAN. That functional gives this crystal a direct gap of only 0.21 eV, so the permittivity is a rough one, from a coarse k-mesh that avoids the points of high symmetry.", "Only the nearest neighbours are listed, so longer bonds may be left out.", "A shallow level's depth isn't the hybrid's own, since the model takes its mass and permittivity from the study in r²SCAN.", "The remaining notes are on the crystal's structure and ground state.", "The ground state's two gaps alone don't show whether spin–orbit coupling has inverted the bands.", "Without spin–orbit coupling, a narrow gap in r²SCAN+rVV10 of a compound of Sb, Te, Hg or Tl can be too wide as well as too narrow.", "With spin–orbit coupling a gap in r²SCAN+rVV10 is usually too narrow, unless the bands are inverted, so it needn't be nearer the real one than the gap without."], "caution": "Some of these results are doubtful; see the notes after them.", "structure": {"cell": {"a": 4.199, "c": 30.499}, "sites": [["Sb", "6c", 0, 0, 0.3919], ["Te", "6c", 0, 0, 0.218], ["Se", "3a", 0, 0, 0]], "relaxed_in": "r²SCAN+rVV10", "starting_structure": "a measured one from the Crystallography Open Database"}, "values": {"host_band_gap_eV": 0.35, "stable_charges": [0, -1], "transition_levels": [{"charges": "0/-1", "above_valence_band_eV": 0.0, "below_conduction_band_eV": 0.35, "kind": "shallow acceptor"}]}, "ground_state": {"method": "r²SCAN+rVV10", "program": "our DFT code", "energy_above_hull_meV_per_atom": 0, "magnetic_order": "none"}, "notes_on_the_results": {"notes": ["VASP then ran HSE06 on two of the defect's structures and on the perfect cell, with the atoms held. Those are the states that were stable in r²SCAN or might become so, and the hybrid hasn't tested any other charge. The valence-band top is the perfect cell's highest level, moved by r²SCAN's step from its k-point to the true top, and the gap of 0.3 eV is HSE06's by our DFT code. These values leave out spin–orbit coupling, which narrows the ground state's gap by 0.11 eV.", "As the Fermi level rises through the gap, the defect's charge goes from 0 to −1. (0/−1) is shallow: no deeper state of its hole was found, and a hydrogen-like model with a calculated band mass of 0.15 free-electron masses binds it by under 0.01 eV. No positive state was found to be stable in the gap.", "Counting from the valence-band top, the study from r²SCAN+rVV10's energies, in the same gap, has (0/−1) shallow, under 0.01 eV from the valence-band top by a hydrogen-like model.", "At a charge of −1, it has 3 Sb at 2.18 Å, where Se had 6 Sb at 3.01 Å, and lies 0.8 Å off the site.", "In HSE06 some of the charge is in a band at a charge of 0, so that state is left out.", "These further numbers aren't settled. A state at a charge of 0 isn't counted, since some of the charge is in a band. If it is counted, then by HSE06's own states, at 0 and −1, (0/−1) lies 0.30 eV inside the valence band. The energy of so spread a hole depends on the cell. At its one k-point, the perfect crystal's highest filled level lies 0.34 eV below the valence-band top, and the hole gains up to 0.08 eV by exchange with itself.", "The remaining notes are on the crystal's structure and ground state.", "Learned potentials relaxed some other structures of this formula and put them higher, and DFT didn't calculate them, so one may still be lower."]}, "run_times": {"this_property": ["Our DFT code, r²SCAN single point, 2 runs (5 atoms): 6 s (100 k-points) and 8 s (338 k-points) on 4 vCPUs (AMD EPYC).", "Our DFT code, r²SCAN single point with band energies, 4 runs (5 atoms): from 3 s (121 k-points, bands at 4 k-points) to 10 s (169 k-points, bands at 88 k-points) on 4 vCPUs (AMD EPYC), summing to 22 s.", "Our DFT code, HSE06 single point with band energies, 4 runs (5 atoms, 100 k-points): from 37 s (bands at 3 k-points) to 56 s (bands at 4 k-points) on 16 vCPUs (AMD EPYC), summing to 3.1 min.", "Our DFT code, r²SCAN DFPT permittivity and Born charges with their ground state (5 atoms, 64 k-points): 3.5 min on 4 vCPUs (AMD EPYC).", "Our DFT code, r²SCAN DFPT Γ-point phonons with their ground state (5 atoms, 64 k-points): 4.2 min on 4 vCPUs (AMD EPYC).", "pydefect, finite-size charge corrections, 8 runs: 2 to 3 s each on 4 vCPUs (AMD EPYC), summing to 17 s.", "Its runs, timed or not, include those on the perfect crystal, and the semilocal search for the defect's structures."]}}